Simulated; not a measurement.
{"formula": "BaTa2O6", "space_group": "Pbam", "property": "dielectric response", "method": {"name": "r²SCAN perturbation theory, at 0 K", "program": "dft", "known_error": "In our tests against measurements, in r²SCAN, electronic permittivities under 5, in transition metals' compounds, were typically 10% off (4 crystals), and static ones over 40 were from 6 to 130% too high, the largest worst (8, mostly measured at room temperature)."}, "notes": ["The indices and the reflectance, at normal incidence, hold well below the gap and above the vibrations, and the polarisability is by Clausius and Mossotti's relation. A single permittivity is a mean over directions, and the single index and the reflectance follow from the mean electronic permittivity. The principal indices are listed lowest first, and the birefringence is their spread.", "Tensors have x along a and y in the plane of a and b, and a Born tensor is that of the atom at its site's listed position, with a row for each direction of the field. An element's sites are numbered in the structure's order.", "The listed frequencies are harmonic, at Γ and transverse, with each degenerate set given once. Stability away from Γ wasn't calculated.", "The values leave out spin–orbit coupling.", "The remaining notes are on the crystal's structure and ground state.", "In a wide-gap oxide of Ti, V, Nb, Ta, Mo or W, the gap in r²SCAN is typically 0 to 15% below the measured edge of absorption, by our tests."], "values": {"static_permittivity": 41.9, "electronic_permittivity": 4.51, "ionic_permittivity": 37.4, "refractive_index": 2.12, "principal_refractive_indices": [2.05, 2.079, 2.235], "birefringence": 0.185, "reflectance_below_the_gap": 0.129, "electronic_polarisability_Å3_per_formula_unit": 16.0, "static_permittivity_tensor": [[17.0, 0, 0], [0, 35.9, 0], [0, 0, 72.8]], "electronic_permittivity_tensor": [[4.2, 0, 0], [0, 4.32, 0], [0, 0, 5.0]], "born_charges_e": [{"site": "Ba", "mean": 2.95, "tensor": [[3.33, -0.29, 0], [-0.25, 2.65, 0], [0, 0, 2.88]]}, {"site": "Ta", "mean": 6.88, "tensor": [[5.72, 0.43, 0], [-0.72, 6.59, 0], [0, 0, 8.33]]}, {"site": "O1", "mean": -3.05, "tensor": [[-1.39, -0.14, 0], [0.08, -1.34, 0], [0, 0, -6.43]]}, {"site": "O2", "mean": -2.74, "tensor": [[-3.37, -1.56, 0], [-1.88, -3.21, 0], [0, 0, -1.65]]}, {"site": "O3", "mean": -2.56, "tensor": [[-2.62, 0.39, 0], [0.81, -3.37, 0], [0, 0, -1.69]]}], "infrared_active_frequencies_cm-1": [65, 73, 87, 99, 108, 123, 151, 168, 184, 286, 301, 319, 334, 347, 381, 424, 430, 519, 560, 644, 739, 835], "permittivity_that_each_adds": [0.07, 3.68, 0.22, 3.27, 0.01, 2.03, 1.46, 18.2, 3.4, 0.81, 0.02, 0.39, 0.09, 0.18, 0.47, 0.77, 0.07, 0.82, 1.03, 0.34, 0.06, 0.02], "other_optical_frequencies_cm-1": [51, 53, 57, 88, 97, 148, 160, 165, 215, 221, 266, 276, 287, 298, 308, 323, 331, 342, 347, 403, 499, 511, 513, 530, 549, 649, 700, 704, 839], "highest_polar_longitudinal_frequency_cm-1": 851}, "measured": ["Measured on BaTa2O6 (phase not stated): static permittivity 22 (film).", "Measured on BaTa2O6 (phase not stated): static permittivity 22 (film, sputtered)."], "structure": {"cell": {"a": 6.096, "b": 10.451, "c": 3.916}, "sites": [["Ba", "2a", 0, 0, 0], ["Ta", "4h", 0.0513, 0.3503, 0.5], ["O", "4g", 0.086, 0.3474, 0], ["O", "4h", 0.1186, 0.8026, 0.5], ["O", "4h", 0.196, 0.5359, 0.5]], "relaxed_in": "r²SCAN", "starting_structure": "a guess, made by putting other elements into another crystal's structure, and relaxing or resizing it with learned potentials"}, "ground_state": {"method": "r²SCAN", "program": "dft", "energy_above_hull_meV_per_atom": 0, "magnetic_order": "none"}, "notes_on_the_results": {"notes": ["Of the 37.4 that the ions add to the mean permittivity, 18.2 comes from the vibration at 168 cm⁻¹ (kinetic energy 83% O and 10% Ba), 3.68 from that at 73 cm⁻¹ (76% Ba, 14% Ta and 10% O) and 3.40 from that at 184 cm⁻¹ (88% O and 11% Ta). The polar vibrations' mean frequency, weighted by what each adds and taken over inverse squares, is 136 cm⁻¹.", "The lowest optical vibration's kinetic energy is 86% Ta and 12% Ba, and the highest one's 96% O.", "The structure's symmetry forbids piezoelectricity."]}, "run_times": {"this_property": ["r²SCAN DFPT Γ-point phonons, permittivity and Born charges with their ground state (18 atoms, 40 k-points, 240-point k-mesh for the field's response in a reduced basis): 3.2 min on 16 vCPUs (AMD EPYC)."]}}